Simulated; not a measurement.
{"formula": "K2Zn3SnAs4", "space_group": "Cm", "property": "Mössbauer parameters", "of": {"nucleus": "119Sn"}, "method": {"name": "r²SCAN+rVV10", "program": "dft", "known_error": "In our tests its isomer shifts missed 27 measured ones by 0.12 mm/s on average, and its splittings were typically a quarter off, and too large for tin(II)."}, "notes": ["The parameters are for atoms at rest. Velocities are for the γ ray of 23.87 keV. The splitting has the sign of eQVzz, for the excited level's tabulated quadrupole moment Q of −132 mb (Stone, IAEA, INDC(NDS)-0833, 2021).", "The isomer shift is against CaSnO₃ or SnO₂, from the density at the nucleus by a straight line that is fitted to the measured shifts of 27 sites. How well it ranks similar crystals hasn't been tested.", "Spin–orbit coupling is left out, which can move the gradients at and beside Sn. In our tests it moved some heavy elements' by next to nothing, and Bi's in Bi₂Se₃ by over half."], "caution": "The crystal's structure or ground state is in some doubt; see the notes after the results.", "structure": {"cell": {"a": 17.814, "b": 4.176, "c": 7.214, "beta": 113.69}, "sites": [["K", "2a", 0, 0, 0], ["K", "2a", 0.4902, 0, 0.4992], ["Zn", "2a", 0.1602, 0, 0.8213], ["Zn", "2a", 0.2863, 0, 0.6119], ["Zn", "2a", 0.6717, 0, 0.3608], ["Sn", "2a", 0.8028, 0, 0.1447], ["As", "2a", 0.1294, 0, 0.4664], ["As", "2a", 0.3548, 0, 1.0013], ["As", "2a", 0.642, 0, 0.9846], ["As", "2a", 0.8477, 0, 0.5367]], "relaxed_in": "r²SCAN+rVV10", "starting_structure": "a calculated one, made by putting other elements into a structure from the Materials Project or the Crystallography Open Database and relaxing it with the learned potential PET-OMat"}, "values": {"sites": {"Sn": {"isomer_shift_mm_per_s": 1.77, "quadrupole_splitting_mm_per_s": 0.37, "Vzz_1e21_V_per_m2": -4.33, "asymmetry": 0.36, "Vzz_axis": "towards a neighbouring As"}}}, "ground_state": {"method": "r²SCAN+rVV10", "program": "dft", "energy_above_hull_meV_per_atom": 3, "magnetic_order": "none"}, "notes_on_the_results": {"notes": ["By Löwdin's projections, Sn's valence shell holds 1.31 s and 2.32 p electrons, of which the p orbital along the axis of Vzz holds 0.78 electrons, and the two across it 0.77 each on average. These counts move charge from anions to cations, so they compare only between sites with like neighbours, and to about 0.03 electron. In our tests an imbalance of under 0.2 electron followed the gradient poorly. In a few test crystals an s electron was worth about +3.6 mm/s of shift, and a p electron −0.4.", "The remaining notes are on the crystal's structure and ground state.", "The ground state's bands, in r²SCAN+rVV10, touch or overlap only slightly, and that functional can close a real gap."]}, "run_times": {"this_property": ["r²SCAN+rVV10 single point with electric field gradients, 2 runs (10 atoms): 43 s (1,728 k-points) and 58 s (800 k-points) on 16 vCPUs.", "r²SCAN+rVV10 single point (10 atoms, 405 k-points): 45 s on 16 vCPUs (Intel Xeon).", "Together these used 39 vCPU-minutes."]}}